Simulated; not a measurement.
{"formula": "Sc2MgAg3", "space_group": "P-3m1", "property": "electric field gradients and quadrupole couplings", "method": {"name": "r²SCAN", "program": "dft", "known_error": "In our tests on 74 crystals, 83 quadrupole couplings of various elements lay typically 10% from the measured ones, and within 25% four times in five, though small ones can be far off."}, "notes": ["The gradients are for atoms at rest. Vzz is the tensor's principal value of largest size. A coupling is the size of eQVzz/h, for the isotope's tabulated quadrupole moment Q (Stone, IAEA, INDC(NDS)-0833, 2021). A site's number counts its element's sites in the structure's order."], "caution": "Some of these results are doubtful; see the notes after them.", "structure": {"cell": {"a": 4.774, "c": 11.717}, "sites": [["Sc", "1a", 0, 0, 0], ["Sc", "1b", 0, 0, 0.5], ["Sc", "2d", "1/3", "2/3", 0.1718], ["Mg", "2d", "1/3", "2/3", 0.6667], ["Ag", "2c", 0, 0, 0.2508], ["Ag", "2d", "1/3", "2/3", 0.4193], ["Ag", "2d", "1/3", "2/3", 0.9196]], "relaxed_in": "r²SCAN", "starting_structure": "a guess, made by putting other elements into a known structure and scaling its cell"}, "values": {"sites": {"Sc1": {"Vzz_1e21_V_per_m2": 0.08, "asymmetry": 0.0, "Vzz_axis": "along c (towards a neighbouring Ag)", "isotope": "45Sc", "quadrupole_coupling_size_MHz": 0.439, "highest_NQR_line_MHz": 0.094}, "Sc2": {"Vzz_1e21_V_per_m2": 0.19, "asymmetry": 0.0, "Vzz_axis": "along c (towards a neighbouring Ag)", "isotope": "45Sc", "quadrupole_coupling_size_MHz": 1.01, "highest_NQR_line_MHz": 0.216}, "Sc3": {"Vzz_1e21_V_per_m2": -0.29, "asymmetry": 0.0, "Vzz_axis": "along c (towards a neighbouring Ag)", "isotope": "45Sc", "quadrupole_coupling_size_MHz": 1.54, "highest_NQR_line_MHz": 0.331}, "Mg": {"Vzz_1e21_V_per_m2": 0.11, "asymmetry": 0.0, "isotope": "25Mg", "quadrupole_coupling_size_MHz": 0.553, "highest_NQR_line_MHz": 0.166}, "Ag1": {"Vzz_1e21_V_per_m2": null}, "Ag2": {"Vzz_1e21_V_per_m2": null}, "Ag3": {"Vzz_1e21_V_per_m2": -0.65, "asymmetry": 0.0}}}, "ground_state": {"method": "r²SCAN", "program": "dft", "energy_above_hull_meV_per_atom": 4, "magnetic_order": "none"}, "notes_on_the_results": {"notes": ["In 10²¹ V/m², Vzz comes out as −0.42 (asymmetry 0.00) at Ag1 and −0.1 (asymmetry 0.00) at Ag2. That isn't given as a value, since it changes much with the k-points.", "At Sc1, a coarser mesh of k-points changes the gradient by 29%.", "At Sc2, a coarser mesh of k-points changes the gradient by 23%.", "At Mg and Ag3, a coarser mesh of k-points may change the gradient by up to a quarter, or by 0.04 × 10²¹ V/m² where it is small."]}, "run_times": {"this_property": ["r²SCAN single point with electric field gradients, 2 runs (12 atoms): 9 s (540 k-points) and 25 s (882 k-points) on 16 vCPUs (Intel Xeon)."]}}